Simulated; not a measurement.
{"subject": "A step of wet etching: the Si–B bond of SiF₃–BH₃⁻, attacked in water by HF₂⁻, with 3 further water molecules", "context": "The cluster is a free molecule that stands for one site of boron-doped silicon, with no lattice to hold it. The etchant is met in buffered and dilute HF. Clusters and etchants are crossed systematically, so this needn't be a workable etch, and one step's rate isn't a film's etch rate.", "cluster_smiles": "F[Si:1](F)(F)[BH3-:2]", "etchant_smiles": "[F-:3].F", "numbered_atoms": "1 is the centre, 2 leaves it, and 3 or an atom like it attacks. Protons on N, O, S and halogens are free to move, so the names are of the starting forms.", "total_charge": -2, "method": {"search": "A learned potential (OrbMol-v2), with a correction for the solvent that we fitted to DFT, searched at random for the complexes, intermediates and saddles, with protons passing directly or by way of the other molecules. It kept only paths on which the named etchant breaks the named bond, though a water may bind the centre too, and which leave the cluster's other bonds whole. So an attack by another of the molecules, on another bond or on a capping group may be faster. Most of that search ran on a quicker network that we taught to copy the potential, which then refined the lowest. All structures are closed shells, so no path by way of radicals, or of the solid's own electrons and holes, was searched.", "structures_and_vibrations": "B3LYP-D4 in PySCF, in a C-PCM continuum of water with SMD's radii (but at least 2 Å for metals), then converged the lowest candidates, followed each saddle downhill to both its ends by relaxations in short steps, and gave the vibrations, by differences of its forces. Its basis is def2-SVP on H to F, and def2-TZVP on heavier atoms without the main groups' f functions, with diffuse functions on N, chalcogens and halogens. Every structure, vibration and energy here is from DFT or beyond. ", "energies": "Final energies are single points by PySCF, in the def2-TZVPD basis with density fitting, in SMD's continuum of water at 25 °C, with SMD18's radii for Br and I and at least 2 Å for each metal. Elements past Kr have def2's scalar-relativistic core potentials, and there is no other relativity, no spin–orbit coupling and no counterpoise correction. The second continuum is C-PCM, with 1.2 times the van der Waals radii (1.32 Å for H, and at least 2.4 Å for metals) and no surface tensions. The values in a vacuum are on the same structures. There most ions with two or more negative charges don't bind their last electrons, which only the basis holds in. CCSD(T) is a composite estimate of its basis limit in a vacuum, with ωB97M-V's solvation energy added: Hartree–Fock in quadruple zeta, MP2's correlation extrapolated from triple and quadruple zeta (both by PySCF), and Psi4's DLPNO-CCSD(T) less its local MP2 in triple zeta, with its normal cut-offs, but for a tight one on pairs and looser ones on triples. The bases are jun-cc-pV(n+d)Z for H, B to F and Al to Cl, cc-pwCVnZ for the d block, and aug-cc-pwCVnZ less its highest diffuse shell for the heavier p block, with core potentials from Cu on. The d block's outer cores and the heavier p block's d shells are correlated, and other cores are frozen. On 14 small reactions of ours, the local approximation was 0.014 eV (0.6% of their mean size) from canonical CCSD(T) on average, and at most 0.04 eV (3%), and bound every complex a little too weakly.", "charges_and_bond_orders": "Charges, Wiberg's bond orders (both in intrinsic atomic orbitals) and frontier levels are ωB97M-V's in SMD. Atoms are numbered by their lines in that point's own structure, and angles are in degrees.", "free_energies": "A free energy adds to each method's energy the zero-point and thermal terms of a rigid rotor and harmonic oscillator, with Grimme's free-rotor entropy for soft modes, at 1 mol/L. Each state is the lowest arrangement that was found for it, with no symmetry number or entropy of conformers, so values are for one bond. Changes of conformer and of hydrogen bonds, the moves of protons away from an intermediate's centre or within the reactants' and products' complexes, and a metal's uptake of water are all taken to be fast.", "barriers_and_rates": "The barrier is the largest rise in free energy along the path, from the separate reactants, their complex, or any intermediate that is reached before that rise's top. B3LYP-D4, with estimated thermal terms, judges which minima off the path are so reached. But where such a minimum seemed deep enough to raise the barrier, and its way in lay within about 30 kJ/mol of that top, ωB97M-V at 25 °C settles it for all methods. Every method's barrier is along the path that is lowest by ωB97M-V, which needn't be its own lowest. Rates are Eyring's, with no tunnelling or recrossing. The continuum is that of pure water at 25 °C at every temperature, which is a rough stand-in for a hot or concentrated bath, and its own entropy is counted in the energy. Bringing molecules together costs a gas's entropy here, so a barrier from the separate reactants probably grows too fast with temperature, by roughly 15 kJ/mol in 100 K, and these rates give no reliable activation energy."}, "known_errors": "These calculations missed their check against measurements, in every method. On 31 measured rates of molecules in water, ωB97M-V's barriers are 13 kJ/mol (17%) off on average, which is over a hundredfold in rate. It orders 49 of 53 clearly different pairs of molecules' rates rightly, but its differences are about as far off as the measured ones are large. Against 19 etch rates of Si, Ge and their compounds, each taken as one site's barrier, it's 27 kJ/mol (30%) off, and orders only 16 of 21 clear pairs rightly, so it doesn't predict selectivities. Its 22 activation energies are 30 kJ/mol (51%) too low on average. No molecule tested an oxidation, fluoride's attack on Si, or any bond of Si or Ge but Si–O, and nothing tested HfO₂, ZrO₂, a low-k film or any III–V compound but AlN. In our own tests, three new searches in place of the one, with an earlier and less thorough way of following them up, moved 102 barriers by 4 kJ/mol (6%) on average, 13 of them by over 10, and by at most 26. Converging and vibrating the structures again in a triple-zeta basis on every atom moved 21 smaller cases' barriers by 1.2 kJ/mol (1.4%) on average, and by at most 4. The forces leave out the grid's response. Adding it, on a finer grid, moved 34 structures' free energies by 0.3 kJ/mol on average (0.4% of a typical barrier), and by at most 3.", "separate_reactants": {"about": "The zero of every level is the cluster alone at 1 mol/L, and the etchant together with its waters at 1 mol/L, each in the continuum. The etchant's waters are arranged as in a further search, for forms with fewer hydrogen bonds, whose softer vibrations lower the free energy. ", "cluster": {"centre": "Si2", "centre's_charge": 1.78, "centre's_neighbours": [{"atoms": "Si2–B1", "group": "BH₃, which leaves", "length_ang": 1.953, "bond_order": 1.0, "charge": -0.82}, {"atoms": "Si2–F3", "group": "F", "length_ang": 1.636, "bond_order": 0.61, "charge": -0.6, "hydrogen_bonds_accepted": 0, "angle_from_the_leaving_atom": 117}, {"atoms": "Si2–F4", "group": "F", "length_ang": 1.636, "bond_order": 0.61, "charge": -0.6, "hydrogen_bonds_accepted": 0, "angle_from_the_leaving_atom": 117}, {"atoms": "Si2–F5", "group": "F", "length_ang": 1.636, "bond_order": 0.61, "charge": -0.6, "hydrogen_bonds_accepted": 0, "angle_from_the_leaving_atom": 117}], "highest_filled_eV": -9.76, "lowest_empty_eV": 0.882}, "etchant_with_its_waters": {"molecules": "HF₂⁻ + 3 H₂O", "highest_filled_eV": -11.33, "imaginary_modes_counted_as_real_per_cm": ["52i"]}}, "mechanism": "associative: the centre takes a new group, and the bond breaks afterwards", "lowest_path_found": [{"point": "the reactants' complex", "molecules": "BSiH₃F₃⁻ + HF₂⁻ + 3 H₂O", "free_energy_at_25_C_kJ_per_mol": {"ωB97M-V": 46.2, "PBE0-D3(BJ)": 42.4, "r²SCAN-D4": 39.4, "LC-ωPBE-D3(BJ)": 49.2, "CCSD(T)": 51.1, "ωB97M-V in C-PCM": 45.1}, "energy_without_thermal_terms_by_ωB97M-V_kJ_per_mol": -18.7, "centre": "Si2", "centre's_charge": 1.77, "centre's_neighbours": [{"atoms": "Si2–B5", "group": "BH₃, which leaves", "length_ang": 1.954, "bond_order": 1.0, "charge": -0.81}, {"atoms": "Si2–F1", "group": "F", "length_ang": 1.642, "bond_order": 0.6, "charge": -0.59, "hydrogen_bonds_accepted": 1, "angle_from_the_leaving_atom": 117}, {"atoms": "Si2–F3", "group": "F", "length_ang": 1.633, "bond_order": 0.62, "charge": -0.59, "hydrogen_bonds_accepted": 0, "angle_from_the_leaving_atom": 117}, {"atoms": "Si2–F4", "group": "F", "length_ang": 1.631, "bond_order": 0.62, "charge": -0.59, "hydrogen_bonds_accepted": 0, "angle_from_the_leaving_atom": 118}]}, {"point": "saddle 1", "what": "Between the two ends of its descents, Si2–F7 forms and H14 moves from F7 to F6.", "unstable_mode_per_cm": "136i", "that_mode_mostly_changes": ["Si2–F7"], "free_energy_at_25_C_kJ_per_mol": {"ωB97M-V": 76.4, "PBE0-D3(BJ)": 82.5, "r²SCAN-D4": 73.0, "LC-ωPBE-D3(BJ)": 85.2, "CCSD(T)": 86.4, "ωB97M-V in C-PCM": 78.8}, "energy_without_thermal_terms_by_ωB97M-V_kJ_per_mol": 3.5, "centre": "Si2", "centre's_charge": 1.72, "centre's_neighbours": [{"atoms": "Si2–B5", "group": "BH₃, which leaves", "length_ang": 1.984, "bond_order": 0.98, "charge": -0.84}, {"atoms": "Si2–F1", "group": "F", "length_ang": 1.643, "bond_order": 0.61, "charge": -0.6, "hydrogen_bonds_accepted": 0, "angle_from_the_leaving_atom": 124}, {"atoms": "Si2–F3", "group": "F", "length_ang": 1.646, "bond_order": 0.6, "charge": -0.6, "hydrogen_bonds_accepted": 0, "angle_from_the_leaving_atom": 126}, {"atoms": "Si2–F4", "group": "F", "length_ang": 1.719, "bond_order": 0.5, "charge": -0.62, "hydrogen_bonds_accepted": 1, "angle_from_the_leaving_atom": 104}, {"atoms": "Si2–F7", "group": "F", "length_ang": 2.14, "bond_order": 0.24, "charge": -0.61, "hydrogen_bonds_accepted": 1, "angle_from_the_leaving_atom": 89}], "other_changing_bonds": [{"atoms": "F6–H14", "length_ang": 1.056, "bond_order": 0.5}, {"atoms": "F7–H14", "length_ang": 1.253, "bond_order": 0.31}]}, {"point": "intermediate 1", "what": "an adduct", "molecules": "BSiH₃F₄²⁻ + HF + 3 H₂O", "free_energy_at_25_C_kJ_per_mol": {"ωB97M-V": 73.7, "PBE0-D3(BJ)": 77.4, "r²SCAN-D4": 66.7, "LC-ωPBE-D3(BJ)": 80.1, "CCSD(T)": 82.6, "ωB97M-V in C-PCM": 77.3}, "energy_without_thermal_terms_by_ωB97M-V_kJ_per_mol": -3.5, "centre": "Si2", "centre's_charge": 1.72, "centre's_neighbours": [{"atoms": "Si2–B5", "group": "BH₃, which leaves", "length_ang": 1.999, "bond_order": 0.95, "charge": -0.86}, {"atoms": "Si2–F1", "group": "F", "length_ang": 1.669, "bond_order": 0.57, "charge": -0.62, "hydrogen_bonds_accepted": 0, "angle_from_the_leaving_atom": 126}, {"atoms": "Si2–F3", "group": "F", "length_ang": 1.665, "bond_order": 0.58, "charge": -0.62, "hydrogen_bonds_accepted": 0, "angle_from_the_leaving_atom": 124}, {"atoms": "Si2–F4", "group": "F", "length_ang": 1.792, "bond_order": 0.44, "charge": -0.64, "hydrogen_bonds_accepted": 1, "angle_from_the_leaving_atom": 95}, {"atoms": "Si2–F6", "group": "F", "length_ang": 1.808, "bond_order": 0.42, "charge": -0.64, "hydrogen_bonds_accepted": 1, "angle_from_the_leaving_atom": 98}]}, {"point": "saddle 2", "what": "Between the two ends of its descents, H14 moves from F6 to B5.", "unstable_mode_per_cm": "974i", "that_mode_mostly_changes": ["F6–H14", "B5–H14"], "free_energy_at_25_C_kJ_per_mol": {"ωB97M-V": 116.5, "PBE0-D3(BJ)": 115.4, "r²SCAN-D4": 94.7, "LC-ωPBE-D3(BJ)": 119.1, "CCSD(T)": 124.2, "ωB97M-V in C-PCM": 121.9}, "energy_without_thermal_terms_by_ωB97M-V_kJ_per_mol": 48.1, "centre": "Si2", "centre's_charge": 1.8, "centre's_neighbours": [{"atoms": "Si2–B5", "group": "BH₃, which leaves", "length_ang": 2.021, "bond_order": 0.73, "charge": -0.75}, {"atoms": "Si2–F1", "group": "F", "length_ang": 1.657, "bond_order": 0.57, "charge": -0.61, "hydrogen_bonds_accepted": 0, "angle_from_the_leaving_atom": 135}, {"atoms": "Si2–F3", "group": "F", "length_ang": 1.741, "bond_order": 0.46, "charge": -0.63, "hydrogen_bonds_accepted": 1, "angle_from_the_leaving_atom": 92}, {"atoms": "Si2–F4", "group": "F", "length_ang": 1.659, "bond_order": 0.57, "charge": -0.62, "hydrogen_bonds_accepted": 0, "angle_from_the_leaving_atom": 120}, {"atoms": "Si2–F7", "group": "F", "length_ang": 1.743, "bond_order": 0.46, "charge": -0.63, "hydrogen_bonds_accepted": 1, "angle_from_the_leaving_atom": 92}], "other_changing_bonds": [{"atoms": "B5–H14", "length_ang": 1.6, "bond_order": 0.31}, {"atoms": "F6–H14", "length_ang": 1.151, "bond_order": 0.39}]}, {"point": "intermediate 2", "what": "an adduct", "molecules": "BSiH₄F₄⁻ + F⁻ + 3 H₂O", "free_energy_at_25_C_kJ_per_mol": {"ωB97M-V": 21.0, "PBE0-D3(BJ)": 27.3, "r²SCAN-D4": 8.5, "LC-ωPBE-D3(BJ)": 22.8, "CCSD(T)": 19.5, "ωB97M-V in C-PCM": 25.8}, "energy_without_thermal_terms_by_ωB97M-V_kJ_per_mol": -54.7, "centre": "Si2", "centre's_charge": 1.98, "centre's_neighbours": [{"atoms": "Si2–B5", "group": "BH₄, which leaves", "length_ang": 2.152, "bond_order": 0.36, "charge": -0.31}, {"atoms": "Si2–F1", "group": "F", "length_ang": 1.648, "bond_order": 0.57, "charge": -0.59, "hydrogen_bonds_accepted": 1, "angle_from_the_leaving_atom": 127}, {"atoms": "Si2–F3", "group": "F", "length_ang": 1.639, "bond_order": 0.59, "charge": -0.6, "hydrogen_bonds_accepted": 0, "angle_from_the_leaving_atom": 127}, {"atoms": "Si2–F4", "group": "F", "length_ang": 1.68, "bond_order": 0.51, "charge": -0.61, "hydrogen_bonds_accepted": 1, "angle_from_the_leaving_atom": 87}, {"atoms": "Si2–F6", "group": "F", "length_ang": 1.666, "bond_order": 0.54, "charge": -0.63, "hydrogen_bonds_accepted": 0, "angle_from_the_leaving_atom": 87}]}, {"point": "saddle 3", "what": "Between the two ends of its descents, Si2–B5 breaks.", "unstable_mode_per_cm": "89i", "that_mode_mostly_changes": ["Si2–B5"], "free_energy_at_25_C_kJ_per_mol": {"ωB97M-V": 49.8, "PBE0-D3(BJ)": 60.1, "r²SCAN-D4": 38.4, "LC-ωPBE-D3(BJ)": 61.0, "CCSD(T)": 47.1, "ωB97M-V in C-PCM": 56.7}, "energy_without_thermal_terms_by_ωB97M-V_kJ_per_mol": -26.6, "centre": "Si2", "centre's_charge": 2.06, "centre's_neighbours": [{"atoms": "Si2–B5", "group": "BH₄, which leaves", "length_ang": 2.556, "bond_order": 0.19, "charge": -0.34}, {"atoms": "Si2–F1", "group": "F", "length_ang": 1.622, "bond_order": 0.6, "charge": -0.58, "hydrogen_bonds_accepted": 1, "angle_from_the_leaving_atom": 110}, {"atoms": "Si2–F3", "group": "F", "length_ang": 1.622, "bond_order": 0.62, "charge": -0.58, "hydrogen_bonds_accepted": 0, "angle_from_the_leaving_atom": 80}, {"atoms": "Si2–F4", "group": "F", "length_ang": 1.629, "bond_order": 0.6, "charge": -0.57, "hydrogen_bonds_accepted": 1, "angle_from_the_leaving_atom": 80}, {"atoms": "Si2–F6", "group": "F", "length_ang": 1.656, "bond_order": 0.58, "charge": -0.59, "hydrogen_bonds_accepted": 1, "angle_from_the_leaving_atom": 153}]}, {"point": "the products' complex", "molecules": "SiH₂OF₅⁻ + BH₄⁻ + 2 H₂O", "free_energy_at_25_C_kJ_per_mol": {"ωB97M-V": -83.6, "PBE0-D3(BJ)": -60.3, "r²SCAN-D4": -90.7, "LC-ωPBE-D3(BJ)": -66.4, "CCSD(T)": -80.5, "ωB97M-V in C-PCM": -81.4}, "energy_without_thermal_terms_by_ωB97M-V_kJ_per_mol": -164.8, "centre": "Si2", "centre's_charge": 2.01, "centre's_neighbours": [{"atoms": "Si2–B5", "group": "BH₄, which leaves", "length_ang": 4.531, "bond_order": 0, "charge": -0.59}, {"atoms": "Si2–F1", "group": "F", "length_ang": 1.687, "bond_order": 0.51, "charge": -0.65, "hydrogen_bonds_accepted": 0}, {"atoms": "Si2–F3", "group": "F", "length_ang": 1.69, "bond_order": 0.52, "charge": -0.65, "hydrogen_bonds_accepted": 0}, {"atoms": "Si2–F4", "group": "F", "length_ang": 1.682, "bond_order": 0.53, "charge": -0.64, "hydrogen_bonds_accepted": 0}, {"atoms": "Si2–F6", "group": "F", "length_ang": 1.722, "bond_order": 0.48, "charge": -0.62, "hydrogen_bonds_accepted": 1}, {"atoms": "Si2–F7", "group": "F", "length_ang": 1.688, "bond_order": 0.51, "charge": -0.65, "hydrogen_bonds_accepted": 0}, {"atoms": "Si2–O9", "group": "OH₂", "length_ang": 1.889, "bond_order": 0.4, "charge": -0.69, "hydrogen_bonds_accepted": 0}]}], "barrier": {"at_25_C_kJ_per_mol": {"ωB97M-V": 116.5, "PBE0-D3(BJ)": 115.4, "r²SCAN-D4": 94.7, "LC-ωPBE-D3(BJ)": 119.1, "CCSD(T)": 124.2, "ωB97M-V in C-PCM": 121.9}, "range_over_the_methods_kJ_per_mol": 29.5, "that_range_as_percent_of_ωB97M-V's_barrier": 25, "by_ωB97M-V_it_runs": "from the separate reactants to saddle 2", "its_parts_by_ωB97M-V_kJ_per_mol": {"energy_in_a_vacuum": 315.0, "the_continuum": -266.9, "zero_point_energy": 5.6, "thermal_enthalpy": -5.7, "minus_T_times_entropy": 68.4}, "the_same_rise_by_the_structures'_B3LYP-D4_kJ_per_mol": 132.5}, "rates": [{"celsius": 25, "barrier_by_ωB97M-V_kJ_per_mol": 116.5, "log10_of_the_rate_per_second_with_1_mol_per_L_of_etchant": {"ωB97M-V": -7.6, "PBE0-D3(BJ)": -7.4, "r²SCAN-D4": -3.8, "LC-ωPBE-D3(BJ)": -8.1, "CCSD(T)": -9.0, "ωB97M-V in C-PCM": -8.6}, "log10_of_the_dilute_rate_constant_from_the_separate_reactants_by_ωB97M-V_L_per_mol_s": -7.6}, {"celsius": 80, "barrier_by_ωB97M-V_kJ_per_mol": 128.3, "log10_of_the_rate_per_second_with_1_mol_per_L_of_etchant": {"ωB97M-V": -6.1, "PBE0-D3(BJ)": -5.9, "r²SCAN-D4": -2.9, "LC-ωPBE-D3(BJ)": -6.5, "CCSD(T)": -7.3, "ωB97M-V in C-PCM": -6.9}}], "net_reaction": {"about": "That bond's reaction with the neutral reagent, between separate molecules in the continuum with no explicit water, each at 1 mol/L but for water, which is pure. Against eight measured equilibria, ωB97M-V's net reactions are 28 kJ/mol (109%) too favourable for the four in which HF replaces a borate's OH, and 6 (47%) off on average for the rest. Against the NBS tables (Wagman et al., J. Phys. Chem. Ref. Data 11, Suppl. 2, 1982), ωB97M-V in SMD hydrates a lone HF 14 kJ/mol (43%) too weakly, and a water 4 kJ/mol (16%) too strongly, which by itself makes the side with HF too high.", "smiles": "F + [BH3-][Si](F)(F)F >> F[Si](F)(F)F + [BH4-]", "free_energy_at_25_C_kJ_per_mol": {"ωB97M-V": -61.2, "PBE0-D3(BJ)": -50.5, "r²SCAN-D4": -69.9, "LC-ωPBE-D3(BJ)": -51.6, "CCSD(T)": -68.9, "ωB97M-V in C-PCM": -55.0}, "energy_without_thermal_terms_by_ωB97M-V_kJ_per_mol": -56.2}, "other_saddles_or_held_points": {"about": "These are the structures' own B3LYP-D4 energies, with no thermal terms, above the reactants' complex. None is on the paths above.", "list": [{"between": ["the products' complex", "an adduct"], "is_a_saddle": true, "energy_kJ_per_mol": 34.2, "changing_bonds_ang": ["Si–B 2.77", "Si–F 2.72", "F–H 1.41", "F–H 1.04", "O–H 1.36", "O–H 1.04"]}, {"between": ["the reactants' complex", "an adduct"], "is_a_saddle": true, "energy_kJ_per_mol": 66.8, "changing_bonds_ang": ["F–Si 1.73", "Si–O 1.89", "F–H 1.30", "F–H 1.05", "O–H 1.09", "O–H 1.33"]}, {"between": ["an adduct", "an adduct"], "is_a_saddle": true, "energy_kJ_per_mol": 105.3, "changing_bonds_ang": ["B–H 1.56", "F–H 1.19"]}, {"between": ["the reactants' complex", "an adduct"], "is_a_saddle": true, "energy_kJ_per_mol": 112.0, "changing_bonds_ang": ["Si–O 1.88", "B–H 1.55", "F–H 1.34", "F–H 1.20", "O–H 1.07"]}]}, "starts_in_the_search": 7961, "doubts": ["With a charge of -2, the continuum's errors are likely to be much larger than usual."], "series": ["SiF₃ bound to a dopant, in which what changes is the group that leaves", "SiF₃–BH₃⁻ with each etchant"], "structures_ang": {"the separate cluster": ["B -0.414 -0.842 -0.609", "Si 0.307 0.628 0.454", "F 0.522 0.365 2.055", "F 1.786 1.196 0.044", "F -0.547 2.022 0.493", "H 0.367 -1.788 -0.513", "H -0.500 -0.452 -1.773", "H -1.520 -1.128 -0.151"], "the reactants' complex": ["F 0.798 2.131 -0.824", "Si 1.184 1.629 0.691", "F 2.689 2.246 0.831", "F 1.524 0.059 0.407", "B -0.078 2.056 2.121", "F 1.023 -3.281 -0.433", "F -0.692 -2.681 0.951", "O -0.948 0.221 -2.227", "O -1.991 -0.495 0.210", "O 0.963 -1.784 -2.715", "H 0.353 1.552 3.156", "H -0.130 3.281 2.205", "H -1.184 1.598 1.835", "H 0.185 -2.987 0.250", "H -0.397 0.991 -2.011", "H -1.346 -0.038 -1.358", "H -1.499 -1.300 0.511", "H -1.731 0.206 0.833", "H 0.989 -2.317 -1.892", "H 0.289 -1.089 -2.542"], "saddle 1": ["F 1.956 2.325 1.304", "Si 0.914 1.276 0.588", "F 0.540 0.126 1.705", "F -0.446 2.221 1.048", "B 0.715 1.097 -1.377", "F 2.371 -2.162 0.155", "F 2.699 0.101 0.475", "O -0.286 -2.983 0.356", "O -1.744 -1.007 -0.996", "O -2.844 0.876 0.755", "H -0.358 1.591 -1.728", "H 0.770 -0.093 -1.694", "H 1.656 1.696 -1.905", "H 2.515 -1.125 0.298", "H 0.640 -2.674 0.286", "H -0.815 -2.287 -0.096", "H -2.183 -0.385 -0.370", "H -0.990 -0.493 -1.345", "H -2.040 1.411 0.925", "H -3.070 0.490 1.615"], "intermediate 1": ["F 1.457 -0.403 1.016", "Si 1.236 -1.041 -0.510", "F 2.440 -2.141 -0.845", "F 2.361 0.230 -1.084", "B -0.230 -0.554 -1.780", "F 0.385 -2.400 0.326", "F -0.345 2.515 1.596", "O -1.564 -1.506 1.900", "O 1.834 2.757 -0.190", "O -1.793 0.861 0.632", "H -1.261 -1.210 -1.608", "H -0.475 0.657 -1.660", "H 0.193 -0.723 -2.930", "H -0.967 1.791 1.198", "H -2.345 -2.067 1.778", "H -0.861 -1.915 1.338", "H 2.014 1.845 -0.506", "H 1.093 2.661 0.438", "H -1.762 0.002 1.139", "H -1.409 0.642 -0.248"], "saddle 2": ["F -1.103 1.117 -0.688", "Si -0.298 -0.085 -1.496", "F 1.087 0.961 -1.623", "F -0.591 0.189 -3.105", "B 0.858 -1.648 -0.943", "F 0.071 -0.689 1.439", "F -1.749 -1.051 -1.454", "O -2.561 -1.601 1.151", "O 0.380 1.788 2.463", "O 1.887 2.767 0.306", "H 0.825 -1.661 -2.182", "H 0.349 -2.684 -0.551", "H 2.013 -1.458 -0.600", "H 0.265 -0.859 0.316", "H -2.449 -1.479 0.188", "H -1.690 -1.320 1.493", "H 0.222 0.886 2.102", "H -0.495 2.203 2.488", "H 1.614 2.141 -0.394", "H 1.365 2.484 1.090"], "intermediate 2": ["F -0.837 0.287 1.605", "Si 0.119 1.539 1.120", "F -0.094 1.669 -0.500", "F 1.428 0.507 0.913", "B 1.409 2.728 2.365", "F -1.081 2.651 1.436", "F -0.733 -1.663 -2.248", "O 1.631 -1.445 -1.173", "O -1.185 -3.774 -3.663", "O -2.406 -1.291 -0.293", "H 2.553 2.384 2.545", "H 0.980 3.734 2.876", "H 1.260 2.859 1.116", "H 0.676 1.776 2.758", "H 1.541 -0.780 -0.470", "H 0.723 -1.515 -1.579", "H -1.301 -4.498 -3.032", "H -1.010 -2.967 -3.098", "H -1.761 -1.426 -1.042", "H -1.913 -0.774 0.364"], "saddle 3": ["F -0.396 -1.613 -0.051", "Si -0.166 -0.679 1.254", "F -0.808 -1.382 2.567", "F 0.790 0.581 0.862", "B 1.978 -1.366 2.465", "F -1.517 0.260 1.063", "F -0.930 1.554 -2.903", "O 1.484 1.306 -1.959", "O -1.777 -0.890 -2.612", "O -1.989 2.499 -0.712", "H 1.930 -2.446 3.028", "H 1.569 -0.443 3.150", "H 1.178 -1.586 1.459", "H -1.376 -1.180 -1.779", "H -1.595 2.155 -1.559", "H 0.561 1.404 -2.326", "H 1.350 1.112 -1.018", "H -1.452 0.045 -2.732", "H -1.845 1.780 -0.074", "H 3.012 -1.109 1.874"], "the products' complex": ["F 0.395 -2.474 1.236", "Si -0.694 -1.255 1.653", "F -1.990 -2.324 1.474", "F -0.571 -1.573 3.300", "B 1.600 -0.512 -2.183", "F 0.619 -0.143 1.740", "F -1.768 0.027 1.881", "O -1.386 1.590 -0.875", "O -0.815 -0.883 -0.195", "O 0.458 2.435 0.943", "H 2.543 -0.819 -2.924", "H 0.670 -0.035 -2.850", "H 1.210 -1.551 -1.616", "H 1.969 0.308 -1.332", "H -1.034 1.713 -1.770", "H -0.733 2.033 -0.276", "H -1.085 0.057 -0.451", "H -0.005 -1.087 -0.730", "H 0.081 2.967 1.661", "H 0.537 1.527 1.313"]}, "run_times": ["search by a learned potential (OrbMol-v2) plus a model of solvation, 2 runs (12 to 20 atoms): 333 to 1,151 s each on 16 vCPUs (AMD EPYC).", "convergence of saddles, with the descents to their ends, by B3LYP-D4 in C-PCM water, in PySCF, 7 runs (20 atoms): 372 to 650 s each on 8 vCPUs (AMD EPYC, Intel Xeon).", "relaxation of the lowest candidates by B3LYP-D4 in C-PCM water, in PySCF, 6 runs (20 atoms): 29 to 434 s each on 8 vCPUs (AMD EPYC, Intel Xeon).", "vibrations by B3LYP-D4 in C-PCM water, in PySCF, 8 runs (20 atoms): 258 to 623 s each on 16 vCPUs (AMD EPYC, Intel Xeon).", "def2-TZVPD single points in PySCF, in four functionals in SMD water, and in ωB97M-V also in C-PCM and a vacuum, 14 runs (2 to 20 atoms): 11 to 618 s each on 4 vCPUs (AMD EPYC, Intel Xeon).", "search by a learned potential (OrbMol-v2) plus a model of solvation, 4 runs (2 to 8 atoms): 11 to 31 s each on 4 vCPUs (AMD EPYC, Intel Xeon).", "relaxation of the lowest candidates by B3LYP-D4 in C-PCM water, in PySCF, 5 runs (2 to 12 atoms): 12 to 105 s each on 4 vCPUs (AMD EPYC, Intel Xeon).", "vibrations by B3LYP-D4 in C-PCM water, in PySCF, 5 runs (2 to 12 atoms): 7 to 189 s each on 4 vCPUs (AMD EPYC)."]}